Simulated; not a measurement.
{"formula": "Sc3Pd2Si3", "space_group": "Cmcm", "property": "optical response and colour of a metal", "method": {"name": "r²SCAN", "program": "dft", "known_error": "In our tests on 21 metals, its reflectance near 633 nm missed the measured one by 4 percentage points in the median, but by 19 to 28 in copper, TiN and AuAl₂, and in an earlier test by 38 in VN."}, "notes": ["The spectrum is that of independent particles, without local fields or spin–orbit coupling. The free electrons' damping isn't calculated, but taken as 0.1 eV. The transitions between bands are smeared by 0.1 eV, and their lifetimes, which would smooth peaks and dips, are left out.", "A reflectance is a flat surface's at normal incidence, and the colour is that of its mirror reflection in daylight. They and ε are means over polarisations. The film is free-standing and has that mean ε, and the sunlight is AM1.5G. The sphere is far smaller than the wavelength, and a value for a range is a mean over photon energy.", "The lowest plasmon is taken as the first energy at which ε₁ rises through zero with an ε₂ under 2, or under 5 if that zero is sharp. The strongest peak of energy loss can lie far higher. Over 8 eV ε₁ often grazes zero, so the plasmon can be many eV wide, and another zero could have counted. Its energy hasn't been tested against measurement."], "values": {"unscreened_plasma_energy_of_free_electrons_eV": 2.61, "least_unscreened_plasma_energy_over_polarisations_eV": 1.63, "polarisation_of_plasmon_and_onset": "along a", "lowest_plasmon_eV": 16.34, "interband_onset_eV": null, "reflectance_percent": {"450 nm": 43, "550 nm": 49, "633 nm": 49, "650 nm": 49}, "permittivity_at_633_nm": {"ε1": 2.9, "ε2": 18}, "interband_ε2": {"0.5 eV": 56, "0.75 eV": 37, "1 eV": 28, "1.25 eV": 21, "1.5 eV": 20, "2 eV": 17, "3 eV": 11, "5 eV": 9.3}, "colour_CIELAB": {"L*": 75, "a*": -2, "b*": 5, "C*": 5}, "sunlight_absorbed_by_an_opaque_piece_percent": 49, "daylight_through_a_10_nm_film_percent": 27, "width_of_hyperbolic_range_eV": 0.0, "absorption_of_a_small_sphere_in_water_um2_per_um3": {"400 to 700 nm": 16, "700 to 1350 nm": 5.9}, "mean_interband_ε2_from_800_to_2500_nm": 30}, "structure": {"cell": {"a": 4.056, "b": 10.133, "c": 13.256}, "sites": [["Sc", "4c", 0, 0.1459, 0.25], ["Sc", "8f", 0, 0.4227, 0.1132], ["Pd", "8f", 0, 0.2852, 0.5923], ["Si", "4c", 0, 0.853, 0.25], ["Si", "8f", 0, 0.1027, 0.0418]], "relaxed_in": "r²SCAN", "starting_structure": "a calculated one from the Open Quantum Materials Database"}, "ground_state": {"method": "r²SCAN", "program": "dft", "energy_above_hull_meV_per_atom": 5, "magnetic_order": "none"}, "notes_on_the_results": {"notes": ["The free electrons' plasma energy is 2.61 eV (3.0 along a, 3.0 along b and 1.6 along c). The plasmon is given for light polarised along a, where the crystal conducts best. That polarisation's ε₁ first rises through zero at 0.92 eV, but with an ε₂ of 20 that is too damped to count as a plasmon. The lowest zero that is sharp, or has little loss, is the plasmon at 16.34 eV.", "For light polarised along a, the ε₂ of the transitions between bands is already over 1 at 0.3 eV, the lowest energy that is looked at, so no onset is given. A clear window, in which it stays under 1 just above the plasmon, is looked for only where the plasmon lies under 5 eV.", "The absorption of a small sphere of it in water has no strong, clear peak between 0.5 and 5 eV, but rises to 48 μm² per μm³ by 5 eV. The sphere's plasmon needs ε₁ near −3.5 and a small ε₂.", "From 0.3 eV, the lowest energy that is looked at, to 1.31 eV, ε₁ is negative for one polarisation and positive for another, and that is the widest of several such stretches. But to count as hyperbolic it has to be larger in size than ε₂ in both, and no such range is 0.05 eV wide. Within that stretch it comes nearest at 0.30 eV, where ε is −27 + 67i along a, −30 + 99i along b and 61 + 82i along c."]}, "run_times": {"this_property": ["r²SCAN single point with independent-particle optics (16 atoms, 288 k-points, 144-point k-mesh for the optics, 213 bands, k·p interpolation between the k-points): 57 s on 16 vCPUs (AMD EPYC)."]}}